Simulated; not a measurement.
{"formula": "Cs2LiFe3F12", "space_group": "R-3m", "property": "a calculation that gave no result", "of": {"calculation": "magnetocrystalline anisotropy", "settings": {"functional": "r2SCAN", "self-consistent": false}}, "method": {"name": "magnetocrystalline anisotropy, for the crystal as relaxed in r²SCAN+U (U = 2.5 eV on Fe)", "program": "dft"}, "notes": ["The remaining notes are on the crystal's structure and ground state.", "In our tests on five chlorides and bromides, the gap in r²SCAN with a U was up to 1.5 eV too narrow. We have tested no fluoride, whose gap may be several eV too narrow.", "r²SCAN+U can choose the wrong magnetic order, or give one to a crystal that really has none."], "caution": "The crystal's structure or ground state is in some doubt; see the notes after the results.", "structure": {"cell": {"a": 7.384, "c": 17.695}, "sites": [["Cs", "6c", 0, 0, 0.3681], ["Li", "3a", 0, 0, 0], ["Fe", "9d", 0.5, 0, 0.5], ["F", "18h", 0.1281, 0.8719, 0.1888], ["F", "18h", 0.1319, 0.8681, 0.9361]], "relaxed_in": "r²SCAN+U (U = 2.5 eV on Fe)", "starting_structure": "a guess, made by putting other elements into another crystal's structure, and relaxing or resizing it with learned potentials"}, "ground_state": {"method": "r²SCAN+U", "program": "dft", "energy_above_hull_meV_per_atom": 0, "magnetic_order": "ferrimagnetic", "kind_of_order_is_decided_in_this_method": false}, "notes_on_the_results": {"notes": ["The anisotropy is not settled, since the spins' response to spin–orbit coupling comes out unstable. An unstable response may be the method's fault, or the calculated collinear order may be no minimum.", "The remaining notes are on the crystal's structure and ground state.", "The magnetic order is undecided, since the lowest states are too close to rank with confidence.", "The gap depends on the order: in r²SCAN+U and on the same k-points, another state, with opposed spins and no net moment, has a gap that is 0.24 eV wider.", "A non-collinear magnetic order, of which none was calculated, is likely to be lower.", "In its magnetic order, a distortion shifts atoms by up to 0.02 Å, which is averaged out in the structure that is given."]}, "run_times": {"this_calculation": ["r²SCAN single point with force-theorem magnetic anisotropy, stopped by an error, 3 runs (18 atoms, 36 k-points, spin-polarised): 16 to 25 s each on 16 vCPUs (AMD EPYC), summing to 58 s."]}}